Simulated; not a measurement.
{"formula": "K2Zn2Be2Si3O11", "space_group": "Imma", "property": "electric field gradients and quadrupole couplings", "method": {"name": "r²SCAN", "program": "dft", "known_error": "In our tests on 74 crystals, 83 quadrupole couplings of various elements lay typically 10% from the measured ones, and within 25% four times in five, though small ones can be far off."}, "notes": ["The gradients are for atoms at rest. Vzz is the tensor's principal value of largest size. A coupling is the size of eQVzz/h, for the isotope's tabulated quadrupole moment Q (Stone, IAEA, INDC(NDS)-0833, 2021). A site's number counts its element's sites in the structure's order.", "The remaining notes are on the crystal's structure and ground state.", "The gap in r²SCAN is typically 20 to 30% too narrow, by our tests."], "caution": "Some of these results are doubtful; see the notes after them.", "structure": {"cell": {"a": 6.754, "b": 9.63, "c": 14.974}, "sites": [["K", "4e", 0, 0.25, 0.0507], ["K", "4e", 0, 0.25, 0.6377], ["Zn", "8g", 0.25, 0.0995, 0.25], ["Be", "8f", 0.3255, 0, 0], ["Si", "4e", 0, 0.25, 0.4022], ["Si", "8h", 0, 0.0901, 0.8657], ["O", "4e", 0, 0.25, 0.8259], ["O", "8h", 0, 0.0092, 0.2243], ["O", "8h", 0, 0.1115, 0.464], ["O", "8i", 0.1974, 0.25, 0.3391], ["O", "16j", 0.1995, 0.0652, 0.9209]], "relaxed_in": "r²SCAN", "starting_structure": "a measured one from the Crystallography Open Database"}, "values": {"sites": {"K1": {"Vzz_1e21_V_per_m2": 1.6, "asymmetry": 0.73, "isotope": "39K", "quadrupole_coupling_size_MHz": 2.33, "highest_NQR_line_MHz": 1.26}, "K2": {"Vzz_1e21_V_per_m2": -0.183, "asymmetry": 0.34, "isotope": "39K", "quadrupole_coupling_size_MHz": 0.266, "highest_NQR_line_MHz": 0.136}, "Zn": {"Vzz_1e21_V_per_m2": 4.26, "asymmetry": 0.92, "Vzz_axis": "at 89° to its shortest bond (to O)", "isotope": "67Zn", "quadrupole_coupling_size_MHz": 12.6, "highest_NQR_line_MHz": 3.37}, "Be": {"Vzz_1e21_V_per_m2": 0.26, "asymmetry": 0.81, "isotope": "9Be", "quadrupole_coupling_size_MHz": 0.331, "highest_NQR_line_MHz": 0.182}, "Si1": {"Vzz_1e21_V_per_m2": 0.65, "asymmetry": 0.24}, "Si2": {"Vzz_1e21_V_per_m2": 1.85, "asymmetry": 0.99}, "O1": {"Vzz_1e21_V_per_m2": 7.85, "asymmetry": 0.37, "isotope": "17O", "quadrupole_coupling_size_MHz": 4.86, "highest_NQR_line_MHz": 1.42}, "O2": {"Vzz_1e21_V_per_m2": -6.64, "asymmetry": 0.01, "isotope": "17O", "quadrupole_coupling_size_MHz": 4.11, "highest_NQR_line_MHz": 1.23}, "O3": {"Vzz_1e21_V_per_m2": 6.03, "asymmetry": 0.85, "isotope": "17O", "quadrupole_coupling_size_MHz": 3.73, "highest_NQR_line_MHz": 1.01}, "O4": {"Vzz_1e21_V_per_m2": -5.04, "asymmetry": 0.83, "isotope": "17O", "quadrupole_coupling_size_MHz": 3.12, "highest_NQR_line_MHz": 0.848}, "O5": {"Vzz_1e21_V_per_m2": 5.89, "asymmetry": 0.18, "isotope": "17O", "quadrupole_coupling_size_MHz": 3.65, "highest_NQR_line_MHz": 1.09}}}, "ground_state": {"method": "r²SCAN", "program": "dft", "energy_above_hull_meV_per_atom": 0, "magnetic_order": "none"}, "notes_on_the_results": {"notes": ["Where the asymmetry is near 1, Vzz's sign and axis say little."]}, "run_times": {"this_property": ["r²SCAN single point with electric field gradients (40 atoms, 96 k-points): 12 s on 16 vCPUs (AMD EPYC)."]}}